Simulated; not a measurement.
{"formula": "Ca3MoN4", "space_group": "Pmn2_1", "property": "second-order optical susceptibility", "method": {"name": "r²SCAN perturbation theory to third order, for the electrons at low frequency with the ions held", "program": "The DFT code, with our own scripts for the figures over directions", "known_error": "In our tests on 17 crystals with gaps over 1.5 eV in r²SCAN, a main entry was typically 15% from the one measured with infrared light and at worst 3 times it, in NaNO₂, and small entries were far rougher."}, "notes": ["The response has local fields but no excitons, and keeps r²SCAN's own gap, which is about 3.0 eV on its k-mesh, though a mesh can miss the band edges.", "d is half of χ⁽²⁾, in Voigt's notation with x, y and z along a, b and c. Symmetry, and Kleinman's at low frequency, gives the entries that aren't listed, and all change sign in the inverted crystal.", "A powder's d is Kurtz and Perry's root mean square over orientations, which ignores phase matching. The largest d is a size, without its sign.", "The remaining notes are on the crystal's structure and ground state.", "The gap in r²SCAN is typically 20 to 30% too narrow, by our tests."], "structure": {"cell": {"a": 7.644, "b": 6.61, "c": 5.173}, "sites": [["Ca", "2a", 0, 0.1512, 0], ["Ca", "4b", 0.2436, 0.3276, 0.5], ["Mo", "2a", 0, 0.8241, 0.4552], ["N", "2a", 0, 0.1041, 0.5291], ["N", "2a", 0, 0.8205, 0.1031], ["N", "4b", 0.2113, 0.6876, 0.5335]], "relaxed_in": "r²SCAN", "starting_structure": "a calculated one from the Open Quantum Materials Database"}, "values": {"powder_d_pm_per_V": 2.84, "largest_d_with_pump_and_harmonic_polarised_alike_pm_per_V": 4.62, "light_polarised_for_that_d": "along c", "d_pm_per_V": {"d33": -4.62, "d31": 3.42, "d32": 1.93}, "refractive_indices_for_light_polarised": {"along a": 2.245, "along b": 2.202, "along c": 2.238}, "miller_ratio_pm_per_V": 0.046}, "ground_state": {"method": "r²SCAN", "program": "dft", "energy_above_hull_meV_per_atom": 0, "magnetic_order": "none"}, "notes_on_the_results": {"notes": ["Miller's ratio is the powder's d over the cube of the mean linear susceptibility. The run bounds its own numerical error at 0.01 pm/V in an entry of d."]}, "run_times": {"this_property": ["r²SCAN DFPT Raman tensors and χ⁽²⁾ with their ground state (16 atoms, 60 k-points, further k-points of its own for the field's response): 95 s on 16 vCPUs (Intel Xeon)."]}}